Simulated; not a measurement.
{"formula": "Th2O(PO4)2", "space_group": "Cmce", "property": "lattice thermal conductivity", "of": {"temperature_K": 600}, "method": {"name": "the phonons' Boltzmann equation with three-phonon, four-phonon and isotope scattering, and wave-like tunnelling between branches, on forces from r²SCAN", "program": "The DFT code, phono3py 4.13 and FourPhonon 1.3, with our own scripts for the force constants", "known_error": "In our tests near 300 K, some in PBEsol, crystals that were too anharmonic for this method or had imaginary modes came out at 0.3 to 4 times the measured value."}, "notes": ["The crystal is taken as perfectly ordered, and any mixing of its elements on one kind of site, as in a solid solution, would usually lower the conductivity, and greatly if their masses differ widely.", "An element's sites are numbered in the order in which the structure lists them.", "Wavevectors q are in the reciprocal axes of the conventional cell.", "The vibrations are calculated without spin–orbit coupling, which can shift them with such heavy atoms.", "The remaining notes are on the crystal's structure and ground state.", "The gap in r²SCAN is typically 20 to 30% too narrow, by our tests."], "caution": "Some of these results are doubtful; see the notes after them.", "values": {"conductivity_W_per_m_K": null}, "structure": {"cell": {"a": 7.219, "b": 9.266, "c": 12.915}, "sites": [["Th", "8f", 0, 0.2072, 0.0725], ["P", "8f", 0, 0.1104, 0.3595], ["O", "4a", 0, 0, 0], ["O", "8f", 0, 0.0519, 0.6236], ["O", "8f", 0, 0.1462, 0.2448], ["O", "16g", 0.167, 0.1822, 0.416]], "relaxed_in": "r²SCAN", "starting_structure": "a calculated one from the Materials Project"}, "ground_state": {"method": "r²SCAN", "program": "dft", "energy_above_hull_meV_per_atom": 9, "magnetic_order": "none"}, "notes_on_the_results": {"notes": ["The conductivity isn't settled, since the calculation gives its phonons a mean width of 10.0% of their frequencies, which is too wide for the method, whose limit is 8%. That width may be the method's error, since the crystal has stiff bonds, with phonons up to 1221 cm⁻¹, and where such bonds swing, as in a molecular ion, this method can overstate four-phonon scattering. Without four-phonon scattering, whose calculated rates are unsure once they are so high, the mean width would be 3.4%. The fitted force constants give no imaginary phonon.", "The solution itself came to 1.42 W/(m K), as a mean over directions. That and the figures below may be far off, and count as no values. In our tests, crystals that were too anharmonic mostly came out at 0.4 to 0.9 times their measured conductivities, but CuI at 4 times. The force constants were fitted to the forces in 54 randomly displaced supercells, with Born charges found by perturbation theory with r²SCAN.", "By direction, the solution came to 1.76 W/(m K) along a, 1.37 along b and 1.13 along c.", "The heat capacity is 2.19 MJ/(m³ K). In displacements as large as classical thermal motion's, the cubic forces are 19% of the harmonic ones. The strongest bonds set that figure, which says little of a loosely held atom. Over all the modes, most of which carry little heat, the phonons' widths are on average 10.0% of their frequencies, and would be 3.4% without four-phonon scattering. Four-phonon collisions make 35% of the scattering of those that carry the heat.", "Half of the heat is carried by phonons below 46 cm⁻¹, and nine tenths below 268, in a spectrum that reaches 1221 and whose widest gap runs from 724 to 917. Half is carried by free paths of over 9.6 nm, in modes that hold 0.72% of the heat capacity. Half is carried by phonons that are faster than 2.3 km/s, and half by those that live longer than 3.1 ps. These medians follow whichever modes still carry the heat, so more scattering can raise them.", "By frequency, in steps of 100 cm⁻¹ from zero, the shares of the heat are 82, 6, 3, 1, 0, 2 and 2%, with 3% above 700. By branch, counted from the lowest at each wavevector, the first 6 carry 26, 25, 15, 8, 5 and 1%, and the other 72 together 20%.", "These are the 8 modes with the largest shares of the heat on this mesh of 210 wavevectors, each with its number of equivalent wavevectors, its frequency, speed and lifetime, and their joint share: branch 3 at q = (1/7, 1/5, 1/3), ×8, 42 cm⁻¹, 4.0 km/s, 5.2 ps, 4.8%; branch 2 at q = (1/7, 0, 0), ×2, 15 cm⁻¹, 2.3 km/s, 55 ps, 4.2%; branch 1 at q = (1/7, 0, 0), ×2, 12 cm⁻¹, 1.9 km/s, 75 ps, 3.8%; branch 1 at q = (1/7, 1/5, 0), ×4, 23 cm⁻¹, 2.4 km/s, 21 ps, 3.4%; branch 2 at q = (0, 1/5, 0), ×2, 17 cm⁻¹, 2.2 km/s, 32 ps, 2.7%; branch 1 at q = (0, 1/5, 0), ×2, 13 cm⁻¹, 1.7 km/s, 53 ps, 2.5%; branch 2 at q = (1/7, 2/5, 0), ×4, 46 cm⁻¹, 4.7 km/s, 4.8 ps, 2.5%; branch 2 at q = (1/7, 1/5, 0), ×4, 37 cm⁻¹, 3.6 km/s, 5.8 ps, 2.2%. The modes nearest Γ also stand for the longer waves that the mesh misses, so their shares, and those of the lowest frequencies, depend on the mesh. The four-phonon rates are sampled at random, so the lifetime and share of a mode that is scattered mostly that way can be far off.", "It would be 53% higher without four-phonon scattering, the same with one isotope of each element, and the same by relaxation times, which treat every collision as resisting the flow. Tunnelling between modes gives 33% of it, or 0.47 W/(m K), which is left out of the shares of the heat above. Our own correction for the longest sound waves, which phono3py's mesh samples poorly, gives 9% of the conductivity. In grains of 100 nm, whose walls scatter every phonon, it is 1.26 W/(m K), or 89% as much. That includes 0.47 W/(m K) of tunnelling, which was calculated again with the walls' scattering added to the modes' widths. Of the heat in those grains, tunnelling aside, half is carried below 51 cm⁻¹ and nine tenths below 371, and the lowest three branches carry 60%. With tunnelling, the conductivity within such a grain is 1.48 W/(m K) along a, 1.22 along b and 1.06 along c. Tunnelling isn't calculated again for the mean values without four-phonon scattering and with one isotope of each element, but is held at 0.47 W/(m K).", "By the fitted force constants, the lowest optical mode at Γ is 34 cm⁻¹, moving the atoms mostly along a, with 63% of its kinetic energy on Th and 28% on O (16% on O2 and 12% on O4); and the lowest mode of the waves that double the cell, at q = (0, 0, 1/2), is 25 cm⁻¹, moving the atoms mostly along a, with 69% of its kinetic energy on Th and 22% on O. Under 40 cm⁻¹ the fit can be off by tens of cm⁻¹, and can hide a weak instability. A mode can be low because its atoms are heavy, so these shares needn't show which atom is held most loosely.", "At 600 K its phonons are strongly damped. Heat then also shifts their frequencies, which is left out, and can change the value by a third or more. The widths and the four-phonon share may be too high, and the conductivity too low, since the crystal has stiff bonds, with phonons up to 1221 cm⁻¹, and where such bonds swing, as in a molecular ion, this method can overstate four-phonon scattering.", "A separate calculation of its harmonic spectrum, by frozen waves, found no imaginary mode at its own wavevectors."]}, "run_times": {"this_property": ["Drawing of randomly displaced supercells: 2 s on 4 vCPUs (Intel Xeon).", "r²SCAN single point, 52 runs: from 11 s (104 atoms, 2 k-points) to 68 s (130 atoms, 6 k-points) on 16 vCPUs (AMD EPYC), summing to 17 min.", "r²SCAN single point, 6 runs (78 atoms, 2 k-points): 24 to 33 s each on 4 vCPUs (AMD EPYC), summing to 2.8 min.", "r²SCAN DFPT permittivity and Born charges with their ground state (26 atoms, 24 k-points, further k-points of its own for the field's response): 20 s on 16 vCPUs (AMD EPYC).", "phono3py and FourPhonon, phonon Boltzmann transport with three-phonon scattering and randomly sampled four-phonon processes, after a fit of force constants to given forces (26 atoms, 210 three-phonon q-points): 7.3 min on 16 vCPUs (AMD EPYC).", "Together these used 6.8 vCPU-hours."]}}